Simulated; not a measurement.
{"formula": "Y8CAs3Se3", "space_group": "R-3m", "property": "plasma frequency and Fermi velocity", "method": {"name": "r²SCAN+rVV10", "program": "The DFT code and BoltzTraP2 26.3.1", "known_error": "In our tests on 28 metals, its plasma frequencies missed the measured ones by 13% in the median and were mostly too high, most of all in the magnets Fe and FeSn, at 1.7 and 2.6 times the measured."}, "notes": ["BoltzTraP2 interpolated the bands from 417 irreducible k-points. The sums over the Fermi surface are at 300 K, without spin–orbit coupling. The plasma frequency is Drude's, unscreened. All electrons are taken to have one mean free path λ, which isn't calculated. Correlations that make electrons heavier are left out."], "structure": {"cell": {"a": 8.068, "c": 19.684}, "sites": [["Y", "6c", 0, 0, 0.2461], ["Y", "18h", 0.1487, 0.8513, 0.0768], ["C", "3a", 0, 0, 0], ["As", "9d", 0.5, 0, 0.5], ["Se", "9e", 0.5, 0, 0]], "relaxed_in": "r²SCAN+rVV10", "starting_structure": "a calculated one from the Alexandria database"}, "values": {"plasma_frequency_eV": 3.04, "rms_fermi_velocity_1e5_m_per_s": 4.41, "resistivity_times_mean_free_path_1e-16_ohm_m2": 26.2, "lowest_plasma_frequency_eV": 3.02, "highest_plasma_frequency_eV": 3.07, "resistivity_times_mean_free_path_along_best_axis_1e-16_ohm_m2": 25.9, "resistivity_times_mean_free_path_along_worst_axis_1e-16_ohm_m2": 26.3}, "ground_state": {"method": "r²SCAN+rVV10", "program": "dft", "energy_above_hull_meV_per_atom": 67, "magnetic_order": "none"}, "notes_on_the_results": {"notes": ["The plasma frequency is 3.02 eV in the ab plane and 3.07 along c, with a root mean square of 3.04. On their own k-mesh, these sums have 0.45 states per eV and atom at the Fermi level.", "The resistivity times λ is 26.3 × 10⁻¹⁶ Ω m² in the ab plane and 25.9 along c, with a harmonic mean of 26.2."]}, "run_times": {"this_property": ["r²SCAN+rVV10 single point with band energies, 7 runs (15 atoms, 5×5×5 k-mesh): from 11 s (bands at 32 k-points) to 42 s (bands at 417 k-points) on 16 vCPUs, summing to 2.6 min.", "BoltzTraP2, band interpolation and Boltzmann transport, 4 runs (15 atoms, 5 bands): from 2 s (65 irreducible k-points) to 3 s (417 irreducible k-points) on 4 vCPUs (AMD EPYC), summing to 11 s.", "Together these used 43 vCPU-minutes."]}}